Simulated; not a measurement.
{"formula": "BiNb3O9", "space_group": "P2_1/m", "property": "quasiparticle band gap", "method": {"name": "G₀W₀ from r²SCAN, without phonons or spin–orbit coupling, but for the values that name the coupling", "program": "dft", "known_error": "In our tests on 47 oxides of early transition metals, G₀W₀ from r²SCAN was nearly always too wide: by 0.3 eV on average against ten band gaps, and by 1.2 against 37 edges of absorption. With Ti, V or Cr that is probably partly because our basis is incomplete."}, "notes": ["For the gap with spin–orbit coupling, each band edge is moved as the coupling moves it in r²SCAN.", "Excitons absorb light below this gap: by some tens of meV in a covalent semiconductor, by up to several tenths of an eV in an oxide, and by 1 to 4 eV where molecular ions or separate groups, such as NO₂⁻ or VO₄³⁻, hold them.", "The DFT code gives the quasiparticle levels, and our own scripts extrapolate them in plane waves and k-points and interpolate them onto a denser mesh of k-points.", "Coordinates of k are in the reciprocal axes of the conventional cell."], "structure": {"cell": {"a": 5.379, "b": 7.533, "c": 8.259, "beta": 92.17}, "sites": [["Bi", "2e", 0.0384, 0.25, 0.4396], ["Nb", "2a", 0, 0, 0], ["Nb", "4f", 0.4756, 0.0073, 0.701], ["O", "2e", 0.0887, 0.25, 0.9833], ["O", "2e", 0.3471, 0.25, 0.6593], ["O", "2e", 0.4348, 0.25, 0.3108], ["O", "4f", 0.1556, 0.5569, 0.7885], ["O", "4f", 0.2651, 0.5386, 0.4662], ["O", "4f", 0.3201, 0.552, 0.1214]], "relaxed_in": "r²SCAN", "starting_structure": "a calculated one from the Alexandria database"}, "values": {"band_gap_eV": 3.57, "gap_type": "direct, or nearly so", "valence_top_at": "zone-boundary point k = (0, 0, 0.5)", "conduction_bottom_at": "zone-boundary point k = (0, 0, 0.5)", "least_direct_gap_eV": 3.57, "numerical_error_eV": 0.07, "quasiparticle_weight_at_valence_top": 0.75, "quasiparticle_weight_at_conduction_bottom": 0.78, "gap_between_the_same_states_in_r²SCAN_eV": 2.65, "gap_between_the_same_states_with_bare_exchange_eV": 11.9, "band_gap_with_spin_orbit_eV": 3.52, "least_direct_gap_with_spin_orbit_eV": 3.52}, "ground_state": {"method": "r²SCAN", "program": "dft", "energy_above_hull_meV_per_atom": 13, "band_gap_eV": 2.64, "band_gap_with_spin_orbit_eV": 2.59, "magnetic_order": "none"}, "notes_on_the_results": {"notes": ["Other k-points, in another valley or along a flat band, lie so near an edge in energy that whether the gap is direct is too close to tell. Taken at face value, the valence band is 0.02 eV lower at the zone-boundary point k = (0.5, 0, 0) than at the zone-boundary point k = (0, 0, 0.5), and the conduction band is 0.01 eV higher at the zone-boundary point k = (0.5, 0, 0) than at the zone-boundary point k = (0, 0, 0.5).", "On 16 k-points, with the screening and the empty bands cut off at 100 eV, G₀W₀'s gap is an unconverged 3.34 eV. Extrapolating the mesh, from 8 and 16 points, changes that by −0.02 eV. Extrapolating the basis, by runs with harder PAW files and cutoffs of up to 260 eV on a coarser mesh, and by a remainder that is fitted to higher cutoffs in small cells, changes it by +0.25 eV. The numerical error is about ±0.07 eV, mostly from the basis."]}, "run_times": {"this_property": ["G₀W₀@r²SCAN quasiparticle energies with their ground state, 4 runs (26 atoms): from 23 s (2 k-points, 867 bands, 100 eV screening cutoff) to 1.7 min (2 k-points, 1,725 bands, 165 eV screening cutoff) on 4 vCPUs, summing to 4.3 min.", "G₀W₀@r²SCAN quasiparticle energies with their ground state, 2 runs (26 atoms): 51 s (16 k-points, 867 bands, 100 eV screening cutoff) and 95 s (2 k-points, 3,299 bands, 260 eV screening cutoff) on 16 vCPUs (AMD EPYC).", "r²SCAN single point with band energies (26 atoms, 24 k-points, bands at 3 k-points): 14 s on 4 vCPUs (Intel Xeon).", "r²SCAN+SOC single point with band energies (26 atoms, 24 k-points, with a search for the band edges over many further k-points): 38 s on 16 vCPUs (AMD EPYC).", "Together these used 67 vCPU-minutes."]}}